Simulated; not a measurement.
{"formula": "Sc6MgSb2", "space_group": "P-62m", "property": "orbital make-up of the electronic states", "method": {"name": "r²SCAN, with Löwdin's projections of the states", "program": "our DFT code", "known_error": "In our tests on 61 crystals, our DFT code and VASP agreed within 0.05 eV on a centre and 1 point on a share nine times in ten, but another choice of orbitals often changes a share by 10 to 60% of itself, and typically moves a centre by 0.1 eV, or by 0.3 for an early metal's d and 0.7 for a metal's p."}, "notes": ["Our DFT code projects the states on free atoms' orbitals, made orthogonal by Löwdin's method, and our own script averages over energy, so counts and shares are approximate.", "A shell's centre is the mean energy of the middle 80% of its filled states, over all its element's atoms, and its marks are the means around their 10% and 90% points. Its count includes its share of the bonds, so a formally empty shell has one too.", "Energies are from the Fermi level, and states are counted down to −17 eV. A shell may have gaps between its marks, so its centre is a mean and needn't be a level. Weight in a distant band can pull a mark far out, and the centre too.", "Densities of states are of both spins, and are converged to about 5%, except beside narrow peaks and in dips. Those at the Fermi level are averaged over about 0.1 eV, so beside a steep edge they take in its tail.", "The rest of the states lies in shells that aren't named, such as most elements' outer s, or in no orbital, as between the atoms. Most metals' empty p shells aren't projected on, so their neighbours' counts and shares take in part of that weight.", "The d shell of Sc is wide enough to take in part of the neighbours' states, so its weight in the filled states and at the Fermi level can be too high.", "These states are calculated without spin–orbit coupling, which would split Sb 5p."], "structure": {"cell": {"a": 7.881, "c": 3.958}, "sites": [["Sc", "3f", 0.3983, 0, 0], ["Sc", "3g", 0.7315, 0, 0.5], ["Mg", "1a", 0, 0, 0], ["Sb", "2d", "1/3", "2/3", 0.5]], "relaxed_in": "r²SCAN", "starting_structure": "a calculated one from the Alexandria database"}, "values": {"filled_shells": {"Sc 3d": {"electrons_per_atom": 1.9, "centre_eV": -1.17, "lower_mark_eV": -3.9, "upper_mark_eV": -0.2}, "Sb 5s": {"electrons_per_atom": 1.6, "centre_eV": -9.97, "lower_mark_eV": -10.5, "upper_mark_eV": -8.0}, "Sb 5p": {"electrons_per_atom": 4.0, "centre_eV": -3.25, "lower_mark_eV": -4.5, "upper_mark_eV": -1.4}}, "states_at_the_fermi_level_per_eV_per_atom": 0.74, "mean_states_per_eV_per_atom_in_ranges_from_the_fermi_level": {"−1.5 to 0 eV": 0.88, "−0.3 to 0 eV": 0.91, "0 to 0.3 eV": 1.09, "0 to 1.5 eV": 1.11}, "shares_at_the_fermi_level_percent": {"Sc 3d": 87, "Sb 5p": 1, "the rest": 12}, "states_at_the_fermi_level_per_eV_per_atom_of_its_element": {"Sc 3d": 0.97, "Sb 5s": 0.003, "Sb 5p": 0.035}}, "ground_state": {"method": "r²SCAN", "program": "our DFT code", "energy_above_hull_meV_per_atom": 102, "magnetic_order": "none"}, "notes_on_the_results": {"notes": ["Within 1.5 eV of the Fermi level the density of states, per eV and atom and averaged over about 0.1 eV, is highest (1.97) at +1.15 eV. Within 1.5 eV of the Fermi level it is lowest (0.38) at −0.80 eV."]}, "run_times": {"this_property": ["Our DFT code, r²SCAN single point with density of states (9 atoms, 225 k-points, 1,700-point k-mesh for the density of states): 38 s on 16 vCPUs (Intel Xeon)."]}}